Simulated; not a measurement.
{"formula": "Ca4In3Sn", "space_group": "P4/mmm", "property": "optical response and colour of a metal", "method": {"name": "r²SCAN", "program": "dft", "known_error": "In our tests on 21 metals, its reflectance near 633 nm missed the measured one by 4 percentage points in the median, but by 19 to 28 in copper, TiN and AuAl₂, and in an earlier test by 38 in VN."}, "notes": ["The spectrum is that of independent particles, without local fields or spin–orbit coupling. The free electrons' damping isn't calculated, but taken as 0.1 eV. The transitions between bands are smeared by 0.1 eV, and their lifetimes, which would smooth peaks and dips, are left out.", "A reflectance is a flat surface's at normal incidence, and the colour is that of its mirror reflection in daylight. They and ε are means over polarisations. The film is free-standing and has that mean ε, and the sunlight is AM1.5G. The sphere is far smaller than the wavelength, and a value for a range is a mean over photon energy. The dip is the lowest clear local minimum from 390 to 750 nm, and its place is only rough.", "The lowest plasmon is taken as the first energy at which ε₁ rises through zero with an ε₂ under 2, or under 5 if that zero is sharp. The strongest peak of energy loss can lie far higher. Over 8 eV ε₁ often grazes zero, so the plasmon can be many eV wide, and another zero could have counted. Its energy hasn't been tested against measurement."], "structure": {"cell": {"a": 3.851, "c": 15.265}, "sites": [["Ca", "2g", 0, 0, 0.125], ["Ca", "2g", 0, 0, 0.3763], ["In", "1c", 0.5, 0.5, 0], ["In", "2h", 0.5, 0.5, 0.2478], ["Sn", "1d", 0.5, 0.5, 0.5]], "relaxed_in": "r²SCAN", "starting_structure": "a calculated one from the Alexandria database"}, "values": {"unscreened_plasma_energy_of_free_electrons_eV": 5.67, "least_unscreened_plasma_energy_over_polarisations_eV": 5.34, "polarisation_of_plasmon_and_onset": "none, as they are those of the mean ε", "lowest_plasmon_eV": 11.49, "interband_onset_eV": null, "reflectance_percent": {"450 nm": 53, "550 nm": 58, "633 nm": 70, "650 nm": 71}, "permittivity_at_633_nm": {"ε1": -11, "ε2": 9.5}, "dip_in_reflectance": {"wavelength_nm": 500, "reflectance_percent": 51}, "interband_ε2": {"0.5 eV": 53, "0.75 eV": 23, "1 eV": 22, "1.25 eV": 16, "1.5 eV": 17, "2 eV": 8.6, "3 eV": 8.3, "5 eV": 5.4}, "plasmonic_quality_−ε1/ε2_at_633_nm": 1.1, "colour_CIELAB": {"L*": 82, "a*": 7, "b*": 6, "C*": 10}, "sunlight_absorbed_by_an_opaque_piece_percent": 31, "daylight_through_a_10_nm_film_percent": 41, "width_of_hyperbolic_range_eV": 0.0, "absorption_of_a_small_sphere_in_water_um2_per_um3": {"400 to 700 nm": 26, "700 to 1350 nm": 5.1}, "mean_interband_ε2_from_800_to_2500_nm": 22}, "ground_state": {"method": "r²SCAN", "program": "dft", "energy_above_hull_meV_per_atom": 58, "magnetic_order": "none"}, "notes_on_the_results": {"notes": ["The free electrons' plasma energy is 5.67 eV (5.8 across c and 5.3 along c). With the transitions between bands, the lowest plasmon lies at 11.49 eV, where the mean ε₁ rises through zero and ε₂, with the free electrons' part, is 0.23.", "Up to 8 eV, the mean ε₂ of the transitions between bands has a local peak of 5.5 at 5.0 eV. It is already over 1 at 0.3 eV, the lowest energy that is looked at, so no onset is given. A clear window, in which it stays under 1 just above the plasmon, is looked for only where the plasmon lies under 5 eV.", "At 633 nm, depending on the polarisation, it reflects 73% across c and 64% along c, a contrast of 10 points by the unrounded values.", "The absorption of a small sphere of it in water has no strong, clear peak between 0.5 and 5 eV, but rises to 86 μm² per μm³ by 5 eV. The sphere's plasmon needs ε₁ near −3.5 and a small ε₂."]}, "run_times": {"this_property": ["r²SCAN single point with independent-particle optics (8 atoms, 256 k-points, 128-point k-mesh for the optics, 132 bands, k·p interpolation between the k-points): 77 s on 4 vCPUs (AMD EPYC)."]}}